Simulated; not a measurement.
{"formula": "BiSe2", "space_group": "C2/m", "property": "Seebeck coefficient against doping and temperature", "of": {"carriers": "electrons"}, "method": {"name": "Boltzmann equation at a constant relaxation time, on r²SCAN's bands with spin–orbit coupling and without rVV10", "program": "The DFT code and BoltzTraP2 26.3.1", "known_error": "In our tests on 18 doped crystals with gaps under 1 eV in r²SCAN, it missed 76 measured coefficients by 24 μV/K in the median, and nine in ten by under 100. Our checks add no k-points between the lines that a note describes, so a value can occasionally be off by several times what they show, above all where many bands cross near an edge, as in a supercell."}, "notes": ["Each mass is that of one parabolic band with as many electrons and the same conductivity or Seebeck coefficient. Those are of the electrons alone, and count the undoped crystal's own among them.", "The values without an axis are for grains of all orientations side by side. In so low a symmetry the axes are the conductivity's principal ones, which are found anew at each doping and temperature.", "While one sign of carrier conducts, the coefficient depends on how the relaxation time changes with energy, and not on its length. The second set of values has scattering in proportion to the density of states, which in doped crystals missed measurements by more, nearly always falling short, and sometimes had the wrong sign.", "Doping only moves the Fermi level in the static crystal's bands, which is crude at 10²¹ per cm³. Phonon drag and polarons are left out, and whether the crystal can be so doped or so heated isn't calculated.", "The remaining notes are on the crystal's structure and ground state.", "The ground state's two gaps alone don't show whether spin–orbit coupling has inverted the bands.", "Without spin–orbit coupling, the gap in r²SCAN+rVV10 of a compound of Pb, Bi or Po can be far wider than the real one, as it is in PbTe and Bi₂Te₃.", "With spin–orbit coupling a gap in r²SCAN+rVV10 is usually too narrow, unless the bands are inverted, so it needn't be nearer the real one than the gap without."], "caution": "Some of these results are doubtful; see the notes after them.", "structure": {"cell": {"a": 16.75, "b": 4.163, "c": 12.066, "beta": 127.47}, "sites": [["Bi", "4i", 0.1102, 0, 0.394], ["Bi", "4i", 0.1987, 0, 0.0944], ["Se", "4i", 0.1552, 0, 0.8367], ["Se", "4i", 0.2895, 0, 0.6558], ["Se", "4i", 0.4152, 0, 0.4567], ["Se", "4i", 0.4636, 0, 0.0592]], "relaxed_in": "r²SCAN+rVV10", "starting_structure": "a calculated one from the Materials Project"}, "values": {"net_doping_per_cm3": [1e+18, 1e+19, 1e+20, 1e+21], "seebeck_coefficient_microvolt_per_K": {"300 K": [-312, -148, -98, -34], "600 K": [-426, -299, -173, -61], "900 K": [-38, -304, -229, -87]}, "seebeck_coefficient_with_scattering_by_density_of_states_microvolt_per_K": {"300 K": [-242, -73, 27, -1], "600 K": [-339, -165, -18, 5], "900 K": [-182, -218, -76, 3]}, "seebeck_coefficient_by_axis_microvolt_per_K": {"best conducting": {"300 K": [-314, -149, -91, -24], "600 K": [-433, -291, -161, -47], "900 K": [-110, -314, -214, -70]}, "second": {"300 K": [-312, -149, -112, -47], "600 K": [-387, -316, -194, -79], "900 K": [129, -251, -251, -105]}, "third": {"300 K": [-304, -140, -112, -42], "600 K": [-469, -308, -193, -74], "900 K": [-301, -383, -252, -106]}}, "conductivity_over_relaxation_time_1e18_per_ohm_m_s": {"300 K": [0.13, 1.2, 7.2, 37], "600 K": [0.094, 0.81, 6.0, 33], "900 K": [0.38, 0.66, 4.7, 29]}, "conductivity_over_relaxation_time_by_axis_1e18_per_ohm_m_s": {"best conducting": {"300 K": [0.26, 2.3, 14, 62], "600 K": [0.18, 1.6, 11, 53], "900 K": [0.63, 1.2, 8.6, 45]}, "second": {"300 K": [0.088, 0.77, 5.3, 34], "600 K": [0.069, 0.57, 4.6, 31], "900 K": [0.42, 0.56, 3.9, 28]}, "third": {"300 K": [0.046, 0.38, 2.3, 16], "600 K": [0.031, 0.27, 2.1, 14], "900 K": [0.096, 0.22, 1.8, 12]}}, "undoped_seebeck_coefficient_microvolt_per_K": {"300 K": -104, "600 K": -8, "900 K": 25}, "undoped_seebeck_coefficient_with_scattering_by_density_of_states_microvolt_per_K": {"300 K": -637, "600 K": -290, "900 K": -158}, "undoped_seebeck_coefficient_by_axis_microvolt_per_K": {"best conducting": {"300 K": -233, "600 K": -106, "900 K": -53}, "second": {"300 K": 256, "600 K": 226, "900 K": 190}, "third": {"300 K": -542, "600 K": -348, "900 K": -261}}, "undoped_conductivity_over_relaxation_time_1e18_per_ohm_m_s": {"300 K": 0.00011, "600 K": 0.038, "900 K": 0.38}, "undoped_conductivity_over_relaxation_time_by_axis_1e18_per_ohm_m_s": {"best conducting": {"300 K": 0.00019, "600 K": 0.064, "900 K": 0.61}, "second": {"300 K": 0.0001, "600 K": 0.04, "900 K": 0.44}, "third": {"300 K": 2.7e-05, "600 K": 0.0085, "900 K": 0.088}}, "undoped_carriers_of_each_sign_per_cm3": {"300 K": 460000000000000.0, "600 K": 2.3e+17, "900 K": 3.4e+18}, "fermi_level_above_the_conduction_band_bottom_eV": {"300 K": [-0.02, 0.06, 0.18, 0.36], "600 K": [-0.13, -0.01, 0.14, 0.34], "900 K": [-0.2, -0.11, 0.07, 0.32]}, "conductivity_mass_in_electron_masses": {"300 K": [0.21, 0.24, 0.39, 0.75], "600 K": [0.33, 0.35, 0.47, 0.86], "900 K": [0.51, 0.51, 0.59, 0.99]}, "seebeck_mass_in_electron_masses": {"300 K": [0.24, 0.28, 0.76, 1.1], "600 K": [0.46, 0.51, 0.81, 1.0], "900 K": [0.74, 0.76, 0.89, 1.0]}, "highest_power_factor_over_relaxation_time_1e10_W_per_m_K2_s": {"300 K": 9.2, "600 K": 22, "900 K": 31}, "doping_at_that_power_factor_per_cm3": {"300 K": 3e+20, "600 K": 3e+20, "900 K": 3e+20}, "seebeck_coefficient_at_that_power_factor_microvolt_per_K": {"300 K": -78, "600 K": -125, "900 K": -156}, "with_a_coefficient_of_at_least_100_microvolt_per_K": {"highest_power_factor_over_relaxation_time_1e10_W_per_m_K2_s": {"300 K": 6.3}, "doping_at_that_power_factor_per_cm3": {"300 K": 8e+19}, "seebeck_coefficient_at_that_power_factor_microvolt_per_K": {"300 K": -100}}, "gap_of_these_bands_eV": 0.49}, "ground_state": {"method": "r²SCAN+rVV10", "program": "dft", "energy_above_hull_meV_per_atom": 15, "magnetic_order": "none"}, "notes_on_the_results": {"notes": ["The undoped crystal's own electrons and holes change the coefficient by 10 μV/K or more up to 10¹⁸ per cm³ at 600 K and up to 10¹⁹ at 900 K, and the second set's often at heavier doping and lower temperature too. Those values hang on the gap, and on giving electrons and holes the same relaxation time. r²SCAN usually makes a gap too narrow. HSE06 gives these bands a gap of 0.70 eV.", "The bands have a gap of 0.49 eV, against a gap of 0.96 eV without spin–orbit coupling.", "Within 0.3 eV of their bottom, the conduction bands have minima at Γ (one valley) and at a point near k = (0.93, 0.26, −0.57) (2 valleys, 0.17 eV higher). Here k is in the reciprocal axes of the conventional cell. Valleys with a barrier of under 15 meV between them count as one. Where two bands cross, the interpolation can make the crossing look like a valley.", "The sums count the calculated bands' states within 1.2 eV of the band edges, with BoltzTraP2's limit on the Fermi function's argument (fd._FD_XMAX) set to 60. For the second set, our script finds the mean squared velocity at each energy in bins of 0.005 meV, on up to eight randomly shifted k-meshes.", "BoltzTraP2 interpolated the bands from 839 k-points that symmetry leaves distinct, and misses further points near the edges by about 1 meV. The crystal's lattice planes lie up to 9.6 Å apart, so each k-point near a band edge was put on a line of 12 across the zone, at right angles to those planes. As a check, the sums were repeated with lines of half as many, and with a Fourier series that is smoother from one line to the next, each time with other random shifts. That changes the given tables of Seebeck coefficients and conductivities by 1% or less, with a coefficient's size taken as at least 86 μV/K and at most 500.", "The undoped values hang on the gap, and the coefficient above all on the assumption that electrons and holes have the same relaxation time. At 900 K the two sets disagree even in its sign, so the bands alone don't settle it. At 300 K they hold only for a perfect crystal, since a real one's defects can outnumber so few carriers.", "The highest power factor is sought among the dopings of 10¹⁷ to 10²¹ per cm³ that give the coefficient the carriers' own sign, and leave the Fermi level within 0.5 eV of the gap. At 300 K its coefficient is under 100 μV/K in size, so the carriers' own conduction of heat would leave a poor thermoelectric."]}, "run_times": {"this_property": ["r²SCAN single point, 2 runs (12 atoms): 12 s (36 k-points) and 25 s (120 k-points) on 4 vCPUs (AMD EPYC).", "r²SCAN single point with band energies (12 atoms, 36 k-points, bands at 74 k-points): 11 s on 16 vCPUs (AMD EPYC).", "r²SCAN single point with band energies, 4 runs (12 atoms, 36 k-points): from 16 s (bands at 15 k-points) to 22 s (bands at 45 k-points) on 4 vCPUs (AMD EPYC), summing to 72 s.", "r²SCAN+SOC single point with band energies, 8 runs (12 atoms, 36 k-points): from 23 s (bands at 36 k-points) to 3.5 min (bands at 148 k-points) on 16 vCPUs, summing to 9.7 min.", "BoltzTraP2, band interpolation and Boltzmann transport, 3 runs (12 atoms, 10 bands): from 25 s to 60 s (both of those: 839 irreducible k-points) on 4 vCPUs (Intel Xeon), summing to 2.0 min.", "BoltzTraP2, band interpolation and search for valleys (12 atoms, 10 bands, 402 irreducible k-points): 9 s on 4 vCPUs (AMD EPYC).", "Together these used 2.9 vCPU-hours."]}}